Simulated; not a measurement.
{"formula": "Ba2YbTaO6", "space_group": "Fm-3m", "property": "the electronic and static permittivities, Born charges and optical vibrations at Γ", "method": {"name": "the dielectric response, starting from the crystal as relaxed in revPBE+D3", "program": "our DFT code", "as_run": ["Our DFT code calculated the response to a field and the vibrations at Γ by perturbation theory in revPBE+D3, for the relaxed crystal, in its magnetic order and averaged over that order's domains."], "in_general": "Perturbation theory gives the electronic permittivity and, except in most magnets, the Born charges. Where it can't take the ground state's functional, another stands in. Harmonic vibrations give the ions' part. Against measurements, r²SCAN's electronic permittivity was typically 5% off (HSE06's 2%), at worst 31% high or 66% low, and the top frequency 3%. Across 120 crystals, r²SCAN's static permittivity was typically 4% off below 20, and 21% above. Our DFT code gives the electrons' response and force constants. A repeat uses VASP. Our own scripts take slopes where runs give only forces or Berry phases, impose symmetry and sum rules, find the modes, and apply Gonze and Lee's formulas.", "caveats": ["In our tests r²SCAN's ε∞ was 7% above measurement in GaAs, but 29% in Cu₂O, whose band edge has d states.", "The ground state's runs didn't search the filling of the open d or f shell, so a state of lower energy, perhaps with a gap, may have been missed."]}, "notes": ["Our DFT code calculated the response to a field and the vibrations at Γ by perturbation theory in revPBE+D3, for the relaxed crystal, in its magnetic order and averaged over that order's domains."], "caution": "Some of these results are doubtful; see the notes after them.", "structure": {"cell": {"a": 8.426}, "sites": [["Ba", "8c", 0.25, 0.25, 0.25], ["Yb", "4a", 0, 0, 0], ["Ta", "4b", 0.5, 0.5, 0.5], ["O", "24e", 0.2625, 0, 0]], "relaxed_in": "revPBE+D3", "starting_structure": "a measured one from the Crystallography Open Database"}, "values": {"electronic_permittivity": null, "static_permittivity": null, "refractive_index": null, "birefringence": null, "lowest_optical_vibration_at_Γ_in_cm⁻¹": null, "highest_vibration_at_Γ_without_the_longitudinal_shift_in_cm⁻¹": null, "highest_vibration_at_Γ_with_the_longitudinal_shift_in_cm⁻¹": null}, "notes_on_the_results": {"notes": ["This tool's values are printed only as calculated, and are too unsure to count as results. In revPBE+D3 the gap is only 0.07 eV, which is under the limit that we set for relying on the response to a field.", "Electronic permittivity ε∞, with the ions held: 9.38. Well below the gap and above the vibrations, the mean gives a refractive index of 3.063. In revPBE+D3, whose gaps are usually too narrow, the least direct gap is only 0.19 eV, so the index and the figures that follow from it may be too large. In our tests r²SCAN's ε∞ was 7% above measurement in GaAs, but 29% in Cu₂O, whose band edge has d states.", "Born charges in e, as means over directions: Ba +2.79, Yb +4.38, Ta +7.19, O −2.86 (principal values −4.69, −1.94 and −1.94).", "The static permittivity is too unsure to count as a result. A vibration at Γ is imaginary, at 81i cm⁻¹, so in revPBE+D3 the crystal would distort, unless zero-point motion or heat holds it. The ions' response holds only at a minimum. Moving the atoms along the vibration at 81i cm⁻¹ would lower the space group to I4/m, R-3 or C2/m, or further, depending on how its components are combined. As calculated, the static permittivity would be 51.3.", "Optical vibrations at Γ, without the longitudinal shift, in cm⁻¹: 81i (×3), 89* (×3), 94 (×3), 168* (×3), 186 (×3), 229* (×3), 368 (×3), 530* (×3), 563 (×2), 798. Those marked * are infrared-active. The lowest one's kinetic energy is 100% O, and the highest one's 100% O. With the field that a long polar wave brings, the polar vibrations reach 602 cm⁻¹ at most, so the highest frequency is still the 798 of one that isn't polar."], "on_the_method": {"caveats": ["This tool's values are printed only as calculated, and are too unsure to count as results.", "In revPBE+D3, whose gaps are usually too narrow, the least direct gap is only 0.19 eV, so the index and the figures that follow from it may be too large.", "The static permittivity is too unsure to count as a result. A vibration at Γ is imaginary, at 81i cm⁻¹, so in revPBE+D3 the crystal would distort, unless zero-point motion or heat holds it."]}}, "run_times": {"this_calculation": ["Our DFT code, revPBE+D3 DFPT Γ-point phonons, permittivity and Born charges with their ground state (20 atoms, 140 k-points, 320-point k-mesh for the field's response in a reduced basis, spin-polarised): 2.6 h on 16 vCPUs (AMD EPYC)."]}}